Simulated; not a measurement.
{"material": "amorphous SiO₂/largely crystalline HfO₂ with an oxide layer of 75% Sr and 25% Ta", "family": "dipole layers between amorphous silica and largely crystalline hafnia", "design": {"dopant": "Sr", "codopant": "Ta", "share": 25}, "added_cations_1e14_per_cm2": {"Sr": 5.44, "Ta": 1.81}, "method": "Learned potentials made this structure. NEP89 quenched the two films, and PET-MAD relaxed them, and then, with every mass set to 25 u, melted the middle of the stack at 5000 K, held it at 3200 K for 4.5 ps, cooled it to 1400 K in 9 ps and then to 100 K, and relaxed it. r²SCAN at 500 eV (PAW, Γ point, dipole correction) then relaxed it for up to 12 steps, towards 0.12 eV/Å. Atoms tagged 0 stayed where the potentials put them, and those tagged 2 moved as one body. The undoped stacks' and crystalline oxides' values were calculated beforehand in the DFT code, with the same PAW files. A threshold shift is the vacuum step of a blank, which is the same stack with a layer of HfO₂, less this stack's.", "check_against_measurements": "This method missed its check: for six elements, differences between mean shifts were 0.32 V off, where 0.25 was allowed and predicting no change gives 0.44. That supports a large change's direction, and not its size. The other quantities are unchecked. Measured with Sr alone, in other stacks: the most negative of five caps of unknown dose (Kirsch et al., Applied Physics Letters, 2008), whose shifts were 0.25 to 0.6 V in size (Sivasubramani et al., VLSI Symposium 2007).", "limits": "There is no silicon channel, gate metal or fixed charge, and the layer was put at the interface by hand. The potentials have no explicit long-range electrostatics. PET-MAD's energies favour large dipoles more than r²SCAN's do, so it probably exaggerates differences between layers. The slab's free faces can set its gap. The melt's height is fixed by an assumed volume for each oxide, which the added thickness mostly repeats.", "note": "This is one small glass. Its step scatters from glass to glass by 0.6 to 1.2 V, depending on the layer, so only the mean of many is a prediction. A state's shares are as the DFT code divides it among the atoms, and another division would give other shares.", "zero_of_the_shifts": "The blank only adds HfO₂ to HfO₂, which should shift nothing, yet its vacuum step lies 0.26 ± 0.05 V from that of the stack with no layer, for an unknown cause. So the zero of these shifts is unsure by about that much, and those from the blank were mostly more negative than the measured ones.", "threshold_shift_of_all_cells_V": {"mean": -0.908, "standard_error": 0.078, "cells": 128, "mean_from_the_stack_with_no_layer": -0.643}, "r2SCAN": {"vacuum_step_hafnia_less_silica_eV": 0.466, "slab_gap_eV": 3.831, "highest_filled_state_shares": {"Si": 0.0, "O": 0.95, "Hf": 0.04, "Sr": 0.0, "Ta": 0.0}, "lowest_empty_state_shares": {"Si": 0.18, "O": 0.61, "Hf": 0.01, "Sr": 0.06, "Ta": 0.15}, "threshold_shift_V": -2.379, "largest_force_left_eV_per_angstrom": 0.05, "dopants": {"Sr": {"effective_coordination_number": 5.44, "oxygen_bond_angstrom": 2.554, "share_of_its_oxygens_on_Si": 0.65, "share_of_its_oxygens_on_Hf": 0.35}, "Ta": {"effective_coordination_number": 4.99, "oxygen_bond_angstrom": 1.926, "share_of_its_oxygens_on_Si": 0.3, "share_of_its_oxygens_on_Hf": 0.4}}, "Si_O_Si_bridges": 43, "oxygens_on_one_Si": 11, "O_O_bonds": 0}, "structure_from_the_learned_potentials": {"cell_angstrom": [10.5, 10.5, 29.0], "elements": "Si Si O O O O Si Si O Si Si Si O O Si O O O O O Si Si Si O Si Si O O Si Si O Si O O O O O Si Si O O O O O O O O O O O Si O Si O O O Si O O O Si O O O O O O O O Si Si O O O O O O O O Hf Hf O Hf Hf O O Hf O O Hf Hf O O O Hf O O O O O O O Hf O O Hf Hf Hf Hf O O Hf Hf O O O Hf Hf O O O O O O Hf O O Hf Hf O O O O Hf O O Hf O O O Hf O Hf O Sr O Sr O O O Sr O O O Ta Sr O O Ta Sr O O Sr", "tags": "0101000101110111110101010110000011101111000110111011010110100001100110101222221122222221122112121212111111122221122122211121221212122111112211111111111111111111111", "positions_angstrom": [[0.085, 1.847, 6.224], [1.116, 8.228, 9.267], [5.733, 1.923, 8.886], [1.515, 2.982, 11.577], [9.48, 2.924, 5.593], [9.494, 8.159, 6.164], [8.336, 3.964, 6.219], [2.264, 9.986, 11.684], [6.788, 7.422, 5.934], [3.013, 2.369, 11.316], [6.889, 2.079, 10.036], [6.768, 1.213, 13.064], [6.843, 3.628, 5.645], [3.203, 6.583, 11.618], [4.273, 7.757, 11.317], [1.059, 5.346, 12.733], [5.67, 7.418, 12.12], [7.294, 2.465, 14.017], [8.656, 5.58, 6.115], [7.946, 7.936, 13.342], [0.212, 9.227, 6.515], [0.657, 3.76, 12.767], [4.4, 2.756, 8.491], [1.083, 10.409, 12.67], [8.275, 7.118, 6.596], [8.801, 7.032, 9.638], [1.572, 9.152, 10.476], [4.267, 8.167, 5.152], [3.259, 9.254, 5.903], [3.869, 7.798, 8.271], [1.657, 8.867, 5.791], [5.261, 3.991, 5.906], [4.038, 2.552, 15.463], [8.768, 5.484, 9.928], [3.634, 9.095, 12.066], [4.216, 2.88, 5.281], [7.982, 0.114, 13.116], [3.968, 1.499, 14.207], [7.3, 7.136, 12.09], [3.695, 3.083, 9.973], [1.594, 2.156, 5.675], [10.28, 0.24, 6.028], [2.362, 7.375, 8.699], [4.609, 7.946, 9.73], [7.466, 0.477, 15.666], [8.092, 7.309, 8.216], [8.281, 1.513, 9.329], [3.792, 2.409, 12.775], [7.229, 3.539, 10.664], [3.715, 9.208, 7.473], [8.586, 4.386, 11.104], [7.932, 7.832, 10.752], [5.203, 6.975, 5.832], [7.726, 5.564, 12.181], [8.313, 3.641, 7.8], [6.407, 2.792, 16.484], [7.639, 2.098, 15.714], [0.012, 2.103, 7.825], [10.373, 7.353, 9.753], [4.516, 6.73, 7.271], [3.172, 1.799, 5.952], [5.078, 5.465, 5.206], [3.427, 1.845, 7.563], [0.88, 3.022, 14.155], [9.772, 3.339, 10.085], [3.462, 0.288, 5.395], [4.916, 3.97, 7.518], [5.397, 0.708, 13.78], [6.536, 1.312, 11.443], [9.313, 2.744, 8.694], [2.48, 6.168, 13.059], [0.502, 9.185, 8.133], [0.614, 9.631, 20.022], [4.42, 4.287, 22.035], [1.943, 2.532, 23.792], [4.752, 6.037, 23.846], [10.002, 2.529, 23.847], [1.944, 6.034, 23.793], [3.238, 0.81, 18.104], [9.863, 5.95, 18.041], [3.31, 9.534, 22.32], [7.192, 9.535, 23.791], [5.897, 7.783, 23.421], [0.646, 4.279, 23.422], [4.42, 0.785, 22.036], [1.892, 7.784, 21.834], [0.645, 7.78, 23.421], [0.65, 5.909, 19.627], [9.515, 9.114, 15.384], [0.648, 0.78, 23.422], [8.56, 9.532, 22.319], [0.71, 3.896, 17.939], [5.71, 6.062, 20.089], [9.672, 0.781, 22.034], [4.719, 2.313, 17.631], [7.142, 7.78, 21.834], [3.086, 9.602, 20.197], [1.943, 9.532, 23.792], [0.114, 5.902, 16.288], [7.194, 6.035, 23.794], [8.101, 7.343, 17.874], [0.182, 7.934, 18.203], [7.093, 4.424, 19.663], [3.098, 7.844, 18.267], [6.23, 5.245, 17.881], [1.639, 7.738, 19.693], [1.866, 4.126, 19.63], [3.309, 6.036, 22.32], [5.895, 0.783, 23.422], [4.752, 9.533, 23.846], [7.19, 2.532, 23.791], [4.411, 9.563, 18.692], [9.748, 9.648, 18.609], [10.003, 6.03, 23.844], [1.892, 4.283, 21.836], [6.434, 8.467, 15.56], [8.559, 2.53, 22.32], [8.56, 6.031, 22.319], [4.75, 2.536, 23.848], [8.376, 9.347, 20.099], [3.043, 2.505, 20.2], [9.134, 2.38, 16.222], [9.67, 4.279, 22.036], [8.259, 2.573, 20.159], [3.31, 2.535, 22.319], [7.142, 0.782, 21.835], [0.516, 2.453, 19.937], [5.895, 4.284, 23.423], [9.643, 2.527, 18.387], [7.14, 4.284, 21.836], [8.305, 6.103, 20.195], [1.892, 0.785, 21.835], [9.671, 7.782, 22.032], [7.002, 7.714, 19.767], [5.836, 9.603, 20.083], [0.438, 0.713, 17.949], [6.918, 0.899, 19.662], [3.507, 4.2, 18.082], [4.421, 7.785, 22.033], [10.002, 9.53, 23.846], [1.811, 0.873, 19.666], [3.048, 5.981, 20.127], [4.373, 6.098, 18.519], [5.611, 7.902, 18.213], [9.893, 1.082, 11.454], [8.418, 0.767, 18.363], [0.658, 0.768, 15.236], [8.623, 4.306, 18.3], [1.966, 7.437, 13.898], [5.687, 0.531, 17.977], [9.992, 6.772, 14.276], [3.454, 5.234, 13.898], [9.538, 3.788, 12.383], [3.001, 0.304, 14.619], [6.62, 6.738, 16.62], [5.627, 4.453, 14.439], [7.511, 5.843, 15.319], [2.854, 0.814, 10.919], [7.859, 9.398, 14.716], [3.933, 8.527, 14.765], [5.842, 2.714, 19.303], [4.737, 6.405, 16.254], [2.044, 4.46, 15.904]]}, "structure_after_r2SCAN": {"cell_angstrom": [10.5, 10.5, 29.0], "elements": "Si Si O O O O Si Si O Si Si Si O O Si O O O O O Si Si Si O Si Si O O Si Si O Si O O O O O Si Si O O O O O O O O O O O Si O Si O O O Si O O O Si O O O O O O O O Si Si O O O O O O O O Hf Hf O Hf Hf O O Hf O O Hf Hf O O O Hf O O O O O O O Hf O O Hf Hf Hf Hf O O Hf Hf O O O Hf Hf O O O O O O Hf O O Hf Hf O O O O Hf O O Hf O O O Hf O Hf O Sr O Sr O O O Sr O O O Ta Sr O O Ta Sr O O Sr", "tags": "0101000101110111110101010110000011101111000110111011010110100001100110101222221122222221122112121212111111122221122122211121221212122111112211111111111111111111111", "positions_angstrom": [[0.085, 1.847, 6.224], [1.1, 8.189, 9.25], [5.733, 1.923, 8.886], [1.512, 2.83, 11.425], [9.48, 2.924, 5.593], [9.494, 8.159, 6.164], [8.336, 3.964, 6.219], [2.345, 9.935, 11.593], [6.788, 7.422, 5.934], [3.024, 2.245, 11.201], [6.932, 2.011, 9.981], [7.007, 1.08, 12.886], [6.843, 3.628, 5.645], [3.456, 6.554, 11.374], [4.455, 7.804, 11.221], [1.354, 5.292, 12.417], [5.828, 7.546, 12.078], [7.609, 2.382, 13.707], [8.656, 5.58, 6.115], [8.265, 7.874, 13.185], [0.212, 9.227, 6.515], [0.783, 3.767, 12.585], [4.4, 2.756, 8.491], [1.235, 10.404, 12.634], [8.275, 7.118, 6.596], [8.833, 6.945, 9.583], [1.436, 9.081, 10.525], [4.267, 8.167, 5.152], [3.259, 9.254, 5.903], [3.869, 7.798, 8.271], [1.657, 8.867, 5.791], [5.261, 3.991, 5.906], [4.316, 2.461, 15.233], [8.738, 5.399, 9.846], [3.724, 9.103, 11.901], [4.216, 2.88, 5.281], [8.244, 0.003, 12.87], [4.201, 1.351, 14.043], [7.421, 7.135, 12.03], [3.697, 3.079, 9.938], [1.594, 2.156, 5.675], [10.28, 0.24, 6.028], [2.362, 7.375, 8.699], [4.738, 8.01, 9.629], [7.769, 0.462, 15.387], [8.092, 7.309, 8.216], [8.303, 1.478, 9.216], [3.858, 2.17, 12.6], [7.269, 3.435, 10.692], [3.715, 9.208, 7.473], [8.6, 4.357, 11.086], [8.04, 7.807, 10.682], [5.203, 6.975, 5.832], [7.647, 5.525, 12.06], [8.313, 3.641, 7.8], [6.736, 2.785, 16.14], [7.972, 2.081, 15.405], [0.012, 2.103, 7.825], [10.416, 7.203, 9.631], [4.516, 6.73, 7.271], [3.172, 1.799, 5.952], [5.078, 5.465, 5.206], [3.427, 1.845, 7.563], [1.083, 3.077, 13.973], [9.769, 3.274, 10.106], [3.462, 0.288, 5.395], [4.916, 3.97, 7.518], [5.654, 0.632, 13.641], [6.636, 1.121, 11.296], [9.313, 2.744, 8.694], [2.8, 6.027, 12.792], [0.502, 9.185, 8.133], [1.123, 9.583, 19.563], [4.972, 4.228, 21.593], [2.496, 2.472, 23.351], [5.304, 5.978, 23.405], [10.554, 2.47, 23.406], [2.496, 5.975, 23.352], [3.696, 0.705, 17.698], [10.344, 5.857, 17.712], [3.862, 9.474, 21.878], [7.744, 9.476, 23.35], [6.45, 7.724, 22.98], [1.198, 4.22, 22.981], [4.972, 0.726, 21.594], [2.444, 7.725, 21.392], [1.197, 7.721, 22.98], [1.178, 5.856, 19.256], [9.845, 9.097, 15.252], [1.2, 0.721, 22.981], [9.112, 9.473, 21.878], [1.135, 3.876, 17.576], [6.233, 5.998, 19.683], [10.224, 0.722, 21.593], [5.087, 2.276, 17.366], [7.695, 7.721, 21.393], [3.597, 9.498, 19.762], [2.496, 9.473, 23.351], [0.565, 5.864, 15.944], [7.746, 5.976, 23.352], [8.559, 7.24, 17.447], [0.656, 7.845, 17.827], [7.578, 4.362, 19.256], [3.562, 7.804, 17.742], [6.678, 5.144, 17.487], [2.15, 7.704, 19.26], [2.351, 4.074, 19.231], [3.861, 5.977, 21.878], [6.447, 0.724, 22.98], [5.304, 9.474, 23.405], [7.742, 2.473, 23.35], [4.939, 9.502, 18.296], [10.239, 9.581, 18.154], [10.555, 5.971, 23.403], [2.444, 4.224, 21.395], [6.774, 8.402, 15.327], [9.111, 2.471, 21.879], [9.112, 5.972, 21.878], [5.302, 2.477, 23.406], [8.912, 9.262, 19.657], [3.594, 2.436, 19.713], [9.476, 2.351, 15.872], [10.222, 4.22, 21.594], [8.789, 2.508, 19.731], [3.862, 2.476, 21.878], [7.694, 0.723, 21.394], [1.037, 2.396, 19.536], [6.447, 4.225, 22.982], [10.102, 2.47, 18.015], [7.692, 4.225, 21.395], [8.848, 6.046, 19.743], [2.444, 0.726, 21.393], [10.223, 7.723, 21.591], [7.517, 7.652, 19.353], [6.366, 9.531, 19.673], [0.901, 0.692, 17.534], [7.414, 0.847, 19.258], [3.941, 4.172, 17.703], [4.973, 7.726, 21.592], [10.554, 9.471, 23.405], [2.296, 0.808, 19.243], [3.568, 5.98, 19.705], [4.853, 6.04, 18.124], [6.076, 7.812, 17.837], [10.07, 0.819, 11.185], [8.887, 0.693, 17.95], [0.946, 0.808, 14.975], [9.072, 4.235, 17.878], [2.345, 7.246, 13.732], [6.144, 0.515, 17.629], [10.343, 6.723, 14.008], [3.778, 5.004, 13.497], [9.663, 4.022, 12.336], [3.264, 0.152, 14.489], [7.08, 6.614, 16.253], [5.973, 4.372, 14.115], [7.946, 5.747, 14.929], [2.812, 0.722, 10.681], [8.193, 9.352, 14.537], [4.061, 8.34, 14.945], [6.345, 2.669, 18.956], [5.172, 6.261, 15.867], [2.457, 4.4, 15.565]]}, "run_times": ["melt and quench of 2 cells with the learned potential PET-MAD, 64 runs (163 atoms): 2,571 to 5,003 s each on 4 vCPUs (AMD EPYC, Intel Xeon).", "r²SCAN relaxation, 128 runs (163 atoms): 130 to 856 s each on 16 vCPUs (AMD EPYC, Intel Xeon).", "HSE06 single point, 4 runs (163 atoms): 419 to 709 s each on 16 vCPUs (AMD EPYC, Intel Xeon)."]}